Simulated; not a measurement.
{"formula": "BaCeO3", "space_group": "Imma", "property": "elastic stiffness", "method": {"name": "r²SCAN, from the stresses under strains of about 1% with the atoms relaxed, at 0 K", "program": "dft", "known_error": "In our tests of r²SCAN on semiconductors and insulators without moments, the bulk modulus was typically 6% from the measured one (167 crystals), and the shear modulus 4%, mostly too high (57)."}, "notes": ["The constants are the independent ones, in Voigt's notation, with x along a and y in the plane of a and b.", "The first three moduli are a polycrystal's, as Hill's means of Reuss's and Voigt's bounds, and they give the sound speeds and the Debye temperature. The hydrostatic bulk modulus is a single crystal's, in the limit of zero pressure. The minimum conductivity is Cahill's estimate of what vibrations alone would carry in the same solid fully disordered, at high temperature, and isn't the crystal's.", "An elastically stable crystal can still have unstable vibrations.", "The remaining notes are on the crystal's structure and ground state.", "The gap in r²SCAN is typically 20 to 30% too narrow, by our tests."], "values": {"bulk_modulus_GPa": 119, "shear_modulus_GPa": 48.7, "young_modulus_GPa": 129, "poisson_ratio": 0.32, "elastically_stable": true, "elastic_constants_GPa": {"C11": 183, "C12": 68.1, "C13": 89.8, "C22": 189, "C23": 88.1, "C33": 222, "C44": 47.8, "C55": 45.9, "C66": 37.8}, "density_g_per_cm3": 6.3, "hydrostatic_bulk_modulus_GPa": 118, "bulk_modulus_bounds_GPa": [118, 121], "shear_modulus_bounds_GPa": [48.0, 49.4], "universal_anisotropy_index": 0.16, "bulk_over_shear_modulus": 2.45, "young_moduli_along_x_y_z_GPa": [139, 146, 159], "linear_compressibilities_along_x_y_z_per_TPa": [3.35, 3.22, 1.88], "longitudinal_sound_speed_km_per_s": 5.41, "transverse_sound_speed_km_per_s": 2.78, "mean_sound_speed_km_per_s": 3.11, "debye_temperature_K": 359, "minimum_lattice_thermal_conductivity_W_per_m_K": 0.92}, "measured": ["Measured on BaCeO3 (Pnma): Debye temperature 365 K (polycrystal, calorimetric, adiabatic calorimetry).", "Measured on BaCeO3 (perovskite type, Pnma): density 6.355 g/cm³ (X-ray cell volume).", "Measured on BaCeO3 (tetragonal): density 6.363 g/cm³."], "structure": {"cell": {"a": 6.221, "b": 8.777, "c": 6.284}, "sites": [["Ba", "4e", 0, 0.25, 0.4902], ["Ce", "4a", 0, 0, 0], ["O", "4e", 0, 0.25, 0.9162], ["O", "8g", 0.25, 0.0472, 0.25]], "relaxed_in": "r²SCAN", "starting_structure": "a calculated one from the Materials Project"}, "ground_state": {"method": "r²SCAN", "program": "dft", "energy_above_hull_meV_per_atom": 0, "magnetic_order": "none"}, "run_times": {"this_property": ["r²SCAN relaxation in a fixed cell for the elastic constants, 6 runs (10 atoms, 5×5×5 k-mesh): from 22 s (5 steps) to 36 s (8 steps) on 16 vCPUs (AMD EPYC), summing to 2.7 min.", "r²SCAN relaxation in a fixed cell for the elastic constants (10 atoms, 5×5×5 k-mesh, 1 step): 27 s on 4 vCPUs (AMD EPYC).", "Together these used 45 vCPU-minutes."]}}